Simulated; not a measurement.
{"formula": "YNiBi", "space_group": "F-43m", "property": "infrared spectrum", "method": {"name": "r²SCAN, from the harmonic vibrations at Γ and the Born charges", "program": "dft", "known_error": "In our tests of r²SCAN on 200 measured infrared and Raman lines of 41 crystals, half of the frequencies were within 1.6% and nine in ten within 7%, soft ones worst, but no intensity was compared with a measurement."}, "notes": ["By symmetry, the optical modes are 2T2, seen in both Raman and infrared spectra.", "The remaining notes are on the crystal's structure and ground state.", "The ground state's two gaps alone don't show whether spin–orbit coupling has inverted the bands.", "Without spin–orbit coupling, the gap in r²SCAN of a compound of Pb, Bi or Po can be far wider than the real one, as it is in PbTe and Bi₂Te₃."], "caution": "Some of these results are doubtful; see the notes after them.", "structure": {"cell": {"a": 6.449}, "sites": [["Y", "4a", 0, 0, 0], ["Ni", "4c", 0.25, 0.25, 0.25], ["Bi", "4b", 0.5, 0.5, 0.5]], "relaxed_in": "r²SCAN", "starting_structure": "a calculated one from the Materials Project"}, "values": {"infrared_active_lines": 2, "strongest_line_cm-1": 180, "its_intensity_km_per_mol": 337, "total_intensity_km_per_mol": 359, "highest_polar_longitudinal_frequency_cm-1": 192, "lines": [{"frequency_cm-1": 148, "symmetry": "T2", "relative_intensity": 7, "raman_active": true, "kinetic_energy": "Ni 43%, Bi 39%, Y 18%", "motion": "stretches Ni–Bi"}, {"frequency_cm-1": 180, "symmetry": "T2", "relative_intensity": 100, "raman_active": true, "kinetic_energy": "Y 57%, Ni 41%"}]}, "ground_state": {"method": "r²SCAN", "program": "dft", "energy_above_hull_meV_per_atom": 0, "magnetic_order": "none"}, "notes_on_the_results": {"notes": ["The Born charges, as means over directions and each element's atoms, are 2.06 for Y, −2.10 for Ni and 0.04 for Bi. A flat surface's strongest phonon polariton, at which the permittivity is −1, lies at 192 cm⁻¹.", "The lines are at their harmonic, transverse frequencies. Stability away from Γ wasn't calculated. Intensities are areas, averaged over directions and for a mole of the formula as it's written. A relative one has the largest as 100. Only the main shares of the kinetic energy are given. A line with no motion named may still stretch bonds.", "Spin–orbit coupling may invert the bands, and these values, which leave it out, could then be far off."]}, "run_times": {"this_property": ["r²SCAN DFPT Γ-point phonons, permittivity and Born charges with their ground state (3 atoms, 7×7×7 k-mesh, 7×7×7 k-mesh for the density and further k-points of its own for the field's response): 22 s on 4 vCPUs (AMD EPYC)."]}}